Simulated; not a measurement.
{"formula": "ZnGaAlSe4", "space_group": "I-4", "property": "phonon spectrum", "method": {"name": "harmonic phonons by finite displacements in r²SCAN", "program": "The DFT code for the forces and phonopy 4.13 for the interpolation, with our own scripts for the force constants and sums", "known_error": "In our tests of r²SCAN on insulators without moments, the highest optical frequency at Γ, without any longitudinal shift, was typically 1.3% from the measured one (91 crystals) and the entropy at 298 K 1.2% (62), with nine in ten within about 6 and 4%, but one soft polar mode was 30% too low."}, "notes": ["The force constants are from frozen waves at 4 distinct wavevectors, on a superlattice that is at least 11 Å across.", "The LO–TO splitting is from Born charges and ε∞ found by perturbation theory with r²SCAN.", "The optical frequencies at Γ are without the shift of the longitudinal modes.", "The sums over the modes are given whether or not the crystal survives to each temperature, and leave out anharmonicity and thermal expansion.", "An instability between the calculated wavevectors could be missed, as could a weak one to a uniform strain.", "The Debye temperature is that of a Debye spectrum with the same mean frequency, and can lie far from the usual one, which rests on the sound waves.", "The dispersion's lines are in the reciprocal axes of the conventional cell, and run from Γ up to the wave that doubles the primitive cell. A point with * is interpolated, which is least sure for the lowest branches, and can make a real mode imaginary. At ζ = 0 the longitudinal modes have their shift for that direction.", "Wavevectors q are in the reciprocal axes of the conventional cell.", "The remaining notes are on the crystal's structure and ground state.", "The gap in r²SCAN is typically 20 to 30% too narrow, by our tests."], "structure": {"cell": {"a": 5.566, "c": 10.94}, "sites": [["Zn", "2a", 0, 0, 0], ["Ga", "2c", 0, 0.5, 0.25], ["Al", "2b", 0, 0, 0.5], ["Se", "8g", 0.2362, 0.2539, 0.6309]], "relaxed_in": "r²SCAN", "starting_structure": "a calculated one from the Open Quantum Materials Database"}, "values": {"has_imaginary_modes": false, "highest_frequency_cm-1": 386, "optical_frequencies_at_gamma_cm-1": [83, 83, 103, 117, 117, 125, 140, 188, 194, 194, 208, 217, 230, 246, 246, 344, 344, 368], "highest_longitudinal_frequency_at_gamma_cm-1": 386, "frequencies_at_zone_boundary_cm-1": {"q = (1/2, 1/2, 0)": [51, 61, 64, 68, 78, 79, 101, 113, 129, 168, 185, 194, 194, 203, 216, 236, 250, 255, 348, 360, 371], "q = (1/2, 0, 1/2)": [52, 66, 76, 84, 87, 96, 106, 117, 125, 150, 161, 192, 199, 210, 213, 232, 252, 258, 351, 355, 368], "q = (0, 0, 1)": [66, 66, 73, 73, 80, 99, 99, 104, 106, 140, 182, 195, 195, 206, 217, 250, 250, 252, 356, 356, 385]}, "dispersion_cm-1": {"(ζ, 0, 0)": {"ζ = 0": [0, 0, 0, 83, 84, 103, 117, 117, 125, 140, 188, 194, 204, 208, 217, 230, 246, 257, 344, 368, 370], "ζ = 1/4*": [37, 42, 51, 79, 90, 94, 113, 116, 126, 140, 180, 193, 206, 210, 213, 229, 249, 258, 347, 361, 369], "ζ = 1/2*": [59, 63, 70, 79, 91, 98, 109, 114, 123, 149, 166, 187, 200, 211, 214, 232, 252, 258, 351, 357, 366], "ζ = 3/4*": [65, 70, 72, 79, 85, 98, 101, 107, 115, 147, 177, 185, 197, 211, 214, 242, 252, 256, 354, 360, 372], "ζ = 1": [66, 66, 73, 73, 80, 99, 99, 104, 106, 140, 182, 195, 195, 206, 217, 250, 250, 252, 356, 356, 385]}, "(ζ, ζ, 0)": {"ζ = 0": [0, 0, 0, 83, 84, 103, 117, 117, 125, 140, 188, 194, 204, 208, 217, 230, 246, 257, 344, 368, 370], "ζ = 1/8*": [23, 30, 41, 82, 86, 98, 112, 117, 126, 140, 184, 194, 205, 209, 216, 230, 247, 258, 346, 364, 369], "ζ = 1/4*": [42, 58, 67, 79, 80, 90, 105, 113, 127, 145, 181, 192, 203, 211, 214, 230, 249, 258, 350, 361, 365], "ζ = 3/8*": [52, 66, 69, 72, 79, 83, 95, 114, 127, 158, 187, 190, 199, 208, 215, 233, 251, 256, 350, 360, 368], "ζ = 1/2": [51, 61, 64, 68, 78, 79, 101, 113, 129, 168, 185, 194, 194, 203, 216, 236, 250, 255, 348, 360, 371]}, "(0, 0, ζ)": {"ζ = 0": [0, 0, 0, 83, 83, 103, 117, 117, 132, 140, 188, 194, 194, 208, 220, 246, 246, 250, 344, 344, 386], "ζ = 1/4*": [21, 21, 31, 83, 83, 101, 114, 114, 127, 142, 189, 195, 195, 203, 223, 247, 247, 250, 346, 346, 386], "ζ = 1/2*": [40, 40, 59, 81, 81, 97, 108, 108, 120, 144, 190, 195, 195, 197, 223, 248, 248, 251, 350, 350, 386], "ζ = 3/4*": [57, 57, 77, 78, 78, 97, 101, 101, 112, 143, 184, 195, 195, 202, 220, 250, 250, 252, 354, 354, 385], "ζ = 1": [66, 66, 73, 73, 80, 99, 99, 104, 106, 140, 182, 195, 195, 206, 217, 250, 250, 252, 356, 356, 385]}}, "density_of_states": {"bin_width_cm-1": 20, "percent_of_modes": [0, 1, 6, 11, 12, 9, 4, 4, 4, 10, 11, 4, 10, 0, 0, 0, 0, 9, 5, 0]}, "mean_frequency_cm-1": 178, "mean_frequency_by_element_cm-1": {"Zn": 143, "Ga": 178, "Al": 313, "Se": 153}, "debye_temperature_of_the_mean_frequency_K": 341, "widest_gap_cm-1": 86, "branch_groups": [{"branches": 18, "range_cm-1": [0, 258], "kinetic_energy_percent": {"Se": 64, "Zn": 17, "Ga": 16}}, {"branches": 3, "range_cm-1": [344, 386], "kinetic_energy_percent": {"Al": 82, "Se": 17}}], "zero_point_energy_meV_per_atom": 33.1, "vibrational_free_energy_meV_per_atom": {"50 K": 32, "100 K": 28, "200 K": 9, "298 K": -22, "600 K": -156, "1000 K": -394}, "vibrational_entropy_J_per_K_mol_atoms": {"50 K": 4.2, "100 K": 12.1, "200 K": 25.0, "298 K": 33.9, "600 K": 50.6, "1000 K": 63.2}, "isochoric_heat_capacity_J_per_K_mol_atoms": {"50 K": 7.7, "100 K": 15.2, "200 K": 21.3, "298 K": 23.1, "600 K": 24.5, "1000 K": 24.8}, "isochoric_specific_heat_at_298_K_J_per_g_K": 0.339, "mean_on_site_force_constant_N_per_m": {"Zn": 95, "Ga": 159, "Al": 172, "Se": 136}, "rms_displacement_along_one_axis_at_298_K_Å": {"Zn": 0.112, "Ga": 0.101, "Al": 0.097, "Se": 0.098}, "rms_displacement_along_one_axis_at_0_K_Å": {"Zn": 0.049, "Ga": 0.044, "Al": 0.052, "Se": 0.043}, "rms_displacement_by_axis_at_298_K_Å": {"Zn": {"c": 0.115, "perpendicular to c": 0.11}, "Ga": {"c": 0.093, "perpendicular to c": 0.105}, "Al": {"c": 0.098, "perpendicular to c": 0.096}, "Se": {"c": 0.098, "perpendicular to c": 0.098}}}, "ground_state": {"method": "r²SCAN", "program": "dft", "energy_above_hull_meV_per_atom": 1, "magnetic_order": "none"}, "notes_on_the_results": {"notes": ["The zone's boundary is listed only where a wave doubles the cell. The softest mode there has 57% of its kinetic energy on Se, 21% on Ga and 18% on Zn."]}, "run_times": {"this_property": ["r²SCAN single point, 51 runs: from 15 s (7 atoms, 128 k-points) to 50 s (14 atoms, 64 k-points) on 4 vCPUs (AMD EPYC), summing to 30 min.", "r²SCAN DFPT permittivity and Born charges with their ground state (7 atoms, 5×5×5 k-mesh, further k-points of its own for the field's response): 11 s on 16 vCPUs (AMD EPYC).", "phonopy, phonon spectrum and thermal properties from given force constants (7 atoms): 3 s on 4 vCPUs (AMD EPYC).", "phonopy, phonon density of states from given force constants (7 atoms): 2 s on 4 vCPUs (AMD EPYC).", "phonopy, phonon dispersion from given force constants (7 atoms): 2 s on 4 vCPUs (AMD EPYC).", "Together these used 2.1 vCPU-hours."]}}